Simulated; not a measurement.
{"formula": "Li2WO4", "space_group": "R-3", "property": "relaxed structure and ground state", "method": {"name": "PBE", "program": "VASP 6.6.1", "in_general": "The crystal is relaxed with density functional theory in VASP, a plane-wave PAW code, using PBE, a GGA functional, with spin. DFT starts from a learned potential's guess (PET-MAD or PET-OMat) where that lies near the starting structure, and from the starting structure too where the guess goes far. A few collinear magnetic orders are tried wherever a moment survives, and the relaxation keeps the starting symmetry unless such an order lowers it. All this is at 0 K, for perfectly ordered crystals, without zero-point energy, spin–orbit coupling, a Hubbard U or long-range dispersion forces. VASP gives the energies, forces and stresses, and our own optimiser moves the atoms and the cell, with the stress corrected for the finite cutoff."}, "structure": {"cell": {"a": 14.559, "c": 9.703}, "sites": [["Li", "18f", 0.0174, 0.2107, 0.4141], ["Li", "18f", 0.0208, 0.2132, 0.0849], ["W", "18f", 0.0172, 0.213, 0.7497], ["O", "18f", 0.001, 0.3271, 0.7486], ["O", "18f", 0.0869, 0.2129, 0.9027], ["O", "18f", 0.0851, 0.2112, 0.5962], ["O", "18f", 0.0972, 0.2094, 0.2494]], "relaxed_in": "PBE", "starting_structure": "a measured one from the Crystallography Open Database", "before_relaxation": {"space_group": "R-3", "cell": {"a": 14.361, "c": 9.602}, "sites": [["Li", "18f", 0.014, 0.205, 0.409], ["Li", "18f", 0.027, 0.214, 0.089], ["W", "18f", 0.0204, 0.2157, 0.7493], ["O", "18f", 0.001, 0.3285, 0.7498], ["O", "18f", 0.0909, 0.2147, 0.9007], ["O", "18f", 0.097, 0.2205, 0.5972], ["O", "18f", 0.0995, 0.2112, 0.25]]}}, "values": {"volume_Å3_per_atom": 14.14, "density_g_per_cm3": 4.39, "formation_energy_eV_per_atom": -2.293, "band_gap_eV": 5.12, "least_direct_gap_eV": 5.15, "magnetic_order": "none"}, "measured": ["Measured at an unlisted temperature: a = 14.361 Å and c = 9.602 Å (Zachariasen and Plettinger, Acta Crystallographica 14, 229, 1961; COD 2310515). The relaxed volume is 3.9% larger. In the measured cell, the relaxed fractional coordinates put every atom within 0.16 Å of its measured place."], "notes_on_the_results": {"notes": ["Relaxed Li₂WO₄: space group R-3, 42 atoms in the primitive cell, 14.14 Å³ per atom, 4.39 g/cm³", "Neighbours: Li1 and Li2 have 4 O at 1.96 to 2.02 Å [LiO₄ tetrahedron, angles 102 to 116°]. W has 4 O (2 at 1.79 and 2 at 1.80 Å) [WO₄ tetrahedron]. O1, O2, O3 and O4 have 1 W at 1.79 to 1.80 Å and 2 Li at 1.96 to 2.02 Å. The shortest Li–Li distance is 3.19 Å and Li–W 3.25 Å.", "Formation energy: −2.293 eV per atom, from bcc Li (space group Im-3m), bcc W (space group Im-3m) and O₂ molecules.", "Magnetism: no moments survive from a start with parallel spins.", "Band gap (PBE): 5.12 eV, indirect, from Γ to a point near k = (0.07, 0.87, 0). The least direct gap is 5.15 eV, at a point near k = (0.07, 0, 0.27). Here k is in the reciprocal axes of the conventional cell."]}, "run_times": {"this_calculation": ["The learned potential PET-MAD, first guess at the structure, which DFT may not use (42 atoms): 15 s on 4 vCPUs (AMD EPYC).", "VASP, PBE single point, 2 runs (42 atoms): 1.9 min (32 k-points) and 2.1 min (2×2×2 k-mesh, spin-polarised, light settings) on 32 vCPUs.", "The learned potential PET-OMat, finite-difference Hessian to precondition DFT's relaxation (42 atoms): 13 s on 4 vCPUs (Intel Xeon).", "VASP, PBE relaxation (42 atoms, 2×2×2 k-mesh, 7 steps): 8.8 min on 32 vCPUs (AMD EPYC).", "VASP, PBE single point with band energies (42 atoms, 3×3×3 k-mesh, bands at 99 k-points): 17 min on 32 vCPUs (AMD EPYC).", "Together these used 16 vCPU-hours."]}}